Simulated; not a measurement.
{"formula": "Na4SrSi3O9", "space_group": "R32", "property": "relaxed structure and formation energy", "method": {"name": "r²SCAN", "program": "dft", "known_error": "On oxides and halides in our tests, it missed measured formation enthalpies by 0.07 eV per atom and volumes by 1% on average. Its competing phases and elements may have used any of our builds. Put on one zero, their energies agreed within 0.13 meV per atom in nine of ten, but about one magnetic run in fifty ended in another state."}, "notes": ["The hull is built from a list of measured and predicted phases of these elements, in the same method. Most of those were relaxed by a learned potential and then loosely by DFT, which in a few left the potential's cell as it was.", "A label such as Na1 counts that element's sites, in the structure's order.", "The formation energy is relative to bcc Na, fcc Sr (ferromagnetic in r²SCAN, unlike the real metal; the moments lower that metal by about 8 meV per Sr atom), diamond Si and O₂ molecules.", "The relaxed crystal is itself among the listed phases, one from the Materials Project.", "The gap in r²SCAN is typically 20 to 30% too narrow, by our tests."], "caution": "Some of these results are doubtful; see the notes after them.", "structure": {"cell": {"a": 10.779, "c": 6.557}, "sites": [["Na", "3a", 0, 0, 0], ["Na", "9e", 0.4802, 0, 0.5], ["Sr", "3b", 0, 0, 0.5], ["Si", "9d", 0.5339, 0, 0], ["O", "9e", 0.7404, 0, 0.5], ["O", "18f", 0.0634, 0.2022, 0.2309]], "relaxed_in": "r²SCAN", "before_relaxation": {"source": "a calculated one from the Materials Project", "space_group": "R32", "cell": {"a": 10.952, "c": 6.685}, "sites": [["Na", "3a", 0, 0, 0], ["Na", "9e", 0.4737, 0, 0.5], ["Sr", "3b", 0, 0, 0.5], ["Si", "9d", 0.5361, 0, 0], ["O", "9e", 0.7383, 0, 0.5], ["O", "18f", 0.0652, 0.2023, 0.2344]]}}, "values": {"formation_energy_eV_per_atom": -2.73, "energy_above_hull_meV_per_atom": 36, "cohesive_energy_eV_per_atom": 5.42, "band_gap_eV": 5.0, "gap_is_direct": false, "least_direct_gap_eV": 5.03, "density_g_per_cm3": 3.08, "volume_Å3_per_atom": 12.94, "magnetic_order": "none", "dimensions_of_bonding": 3, "is_polar": false, "nearest_neighbours_Å": {"Si–O": 1.59, "Na–O": 2.23, "Sr–O": 2.62}, "neighbours": {"Na1": "6 O at 2.45 Å", "Na2": "7 O (2 at 2.23, 3 at 2.80 and 2 at 2.89 Å, the nearest two 114° apart) [2 more O at 3.28 Å]", "Sr": "9 O (6 at 2.62 and 3 at 2.80 Å)", "Si": "4 O (2 at 1.59 and 2 at 1.65 Å) [SiO₄ tetrahedron, angles 103 to 122°]", "O1": "2 Si at 1.65 Å (175° apart), 1 Sr at 2.80 Å and 3 Na at 2.80 Å", "O2": "1 Si at 1.59 Å, 3 Na (1 at 2.23, 1 at 2.45 and 1 at 2.89 Å) and 1 Sr at 2.62 Å"}, "shortest_distances_of_other_pairs_Å": {"Na–Si": 3.19, "Na–Sr": 3.28, "Na–Na": 3.3, "Si–Si": 3.3, "Sr–Si": 3.32}, "lowest_mixture_of_other_formulas": [{"formula": "Na2SiO3", "space_group": "Cmc2_1", "share_of_atoms": 0.706, "formation_energy_eV_per_atom": -2.555, "structure_is_from": "the Materials Project"}, {"formula": "SrSiO3", "space_group": "C2/c", "share_of_atoms": 0.294, "formation_energy_eV_per_atom": -3.271, "structure_is_from": "the Materials Project"}], "energy_above_that_mixture_meV_per_atom": 36}, "notes_on_the_results": {"notes": ["A learned potential took the relaxation's first steps, and DFT finished it. Its relaxation looked for no distortion of lower symmetry, except any that an order of spins or orbitals brings. A separate calculation of its harmonic phonons, in the same method, gave an imaginary mode. That may mean that the crystal would distort at 0 K. These values are for the structure as given.", "Through its 6 O, Na1 shares faces with 2 Sr, edges with 6 Na, and corners with 6 Si. Through its 7 O, Na2 shares edges with 6 Na, 2 Sr and 4 Si, and corners with 2 Na, 3 Sr and 2 Si. Through its 9 O, Sr shares faces with 2 Na, edges with 6 Na and 6 Si, and corners with 9 Na. Through its 4 O, Si shares edges with 4 Na and 2 Sr, and corners with 4 Na and 2 Si (Si–O–Si 175°).", "Another structure of this formula, one from the Materials Project in space group C2, is level with the crystal, and has nearly the same volume.", "No moments survive from a start with parallel spins.", "The band gap is indirect, from a point near k = (0, 0, 0.67) to Γ. The least direct gap lies at Γ. Here k is in the reciprocal axes of the conventional cell."]}, "run_times": {"relaxation_and_ground_state": ["The learned potential PET-MAD, first guess at the structure, which DFT may not use (17 atoms): 11 s on 4 vCPUs (Intel Xeon).", "r²SCAN single point, 2 runs (17 atoms): 19 s (54 k-points, spin-polarised) and 24 s (6×6×6 k-mesh) on 4 vCPUs (AMD EPYC).", "r²SCAN relaxation (17 atoms, 54 k-points, 5 steps): 21 s on 4 vCPUs (AMD EPYC).", "r²SCAN single point with band energies (17 atoms, 54 k-points, bands at 63 k-points): 11 s on 16 vCPUs (AMD EPYC).", "r²SCAN single point with band energies, 2 runs (17 atoms, 54 k-points): 12 s (bands at 15 k-points) and 14 s (bands at 19 k-points) on 4 vCPUs (AMD EPYC).", "Together these used 9.7 vCPU-minutes."]}}